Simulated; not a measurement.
{"formula": "Ca3Cu2In7", "space_group": "R-3m", "property": "orbital make-up of the electronic states", "method": {"name": "r²SCAN, with Löwdin's projections of the states", "program": "our DFT code", "known_error": "In our tests on 61 crystals, our DFT code and VASP agreed within 0.05 eV on a centre and 1 point on a share nine times in ten, but another choice of orbitals often changes a share by 10 to 60% of itself, and typically moves a centre by 0.1 eV, or by 0.3 for an early metal's d and 0.7 for a metal's p."}, "notes": ["Our DFT code projects the states on free atoms' orbitals, made orthogonal by Löwdin's method, and our own script averages over energy, so counts and shares are approximate.", "A shell's centre is the mean energy of the middle 80% of its filled states, over all its element's atoms, and its marks are the means around their 10% and 90% points. Its count includes its share of the bonds, so a formally empty shell has one too.", "Energies are from the Fermi level, and states are counted down to −12 eV, or −17 for In 5s and In 5p. A shell may have gaps between its marks, so its centre is a mean and needn't be a level. Weight in a distant band can pull a mark far out, and the centre too.", "Densities of states are of both spins, and are converged to about 5%, except beside narrow peaks and in dips. Those at the Fermi level are averaged over about 0.1 eV, so beside a steep edge they take in its tail.", "The rest of the states lies in shells that aren't named, such as most elements' outer s, or in no orbital, as between the atoms. Most metals' empty p shells aren't projected on, so their neighbours' counts and shares take in part of that weight.", "The empty d shell of Ca is projected on for the shares, and not for the counts.", "The d shell of Ca is wide enough to take in part of the neighbours' states, so its weight at the Fermi level can be too high.", "These states are calculated without spin–orbit coupling, which would split In 5p."], "values": {"filled_shells": {"Cu 3d": {"electrons_per_atom": 9.8, "centre_eV": -3.22, "lower_mark_eV": -3.8, "upper_mark_eV": -2.5}, "In 5s": {"electrons_per_atom": 1.2, "centre_eV": -5.67, "lower_mark_eV": -8.8, "upper_mark_eV": -1.4}, "In 5p": {"electrons_per_atom": 2.5, "centre_eV": -2.96, "lower_mark_eV": -7.2, "upper_mark_eV": -0.5}}, "states_at_the_fermi_level_per_eV_per_atom": 0.36, "mean_states_per_eV_per_atom_in_ranges_from_the_fermi_level": {"−1.5 to 0 eV": 0.43, "−0.3 to 0 eV": 0.4, "0 to 0.3 eV": 0.33, "0 to 1.5 eV": 0.34}, "shares_at_the_fermi_level_percent": {"In 5p": 52, "Ca 3d": 26, "In 5s": 12, "Cu 3d": 3, "the rest": 7}, "states_at_the_fermi_level_per_eV_per_atom_of_its_element": {"Ca 3d": 0.37, "Cu 3d": 0.064, "In 5s": 0.072, "In 5p": 0.33}}, "structure": {"cell": {"a": 6.051, "c": 27.261}, "sites": [["Ca", "3a", 0, 0, 0], ["Ca", "6c", 0, 0, 0.1426], ["Cu", "6c", 0, 0, 0.3357], ["In", "3b", 0, 0, 0.5], ["In", "18h", 0.1632, 0.8368, 0.2577]], "relaxed_in": "r²SCAN", "starting_structure": "a calculated one from the Alexandria database"}, "ground_state": {"method": "r²SCAN", "program": "our DFT code", "energy_above_hull_meV_per_atom": 116, "magnetic_order": "none"}, "notes_on_the_results": {"notes": ["Within 1.5 eV of the Fermi level the density of states, per eV and atom and averaged over about 0.1 eV, is highest (0.50) at the lower end of that range. Within 1.5 eV of the Fermi level it is lowest (0.31) at +0.30 eV."]}, "run_times": {"this_property": ["Our DFT code, r²SCAN single point with density of states, 2 runs (12 atoms, 7×7×7 k-mesh, 13×13×13 k-mesh for the density of states): 37 to 45 s each on 16 vCPUs (AMD EPYC).", "Of these, the runs added for the analysis of the shells (methods run: r²SCAN) used 9.9 vCPU-minutes.", "Of these, the runs added for the analysis of the Fermi level (methods run: r²SCAN) used 12 vCPU-minutes.", "A calculation may also rest on runs that weren't added for it."]}}